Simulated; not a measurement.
{"formula": "Y4Ti3GeO14", "space_group": "R-3m", "property": "point defect", "of": {"defect": "N on O's site", "site": ["O", "18h", 0.1362, 0.8638, 0.6949]}, "method": {"name": "DD-RSH-CAM supercell at one k-point, with the atoms held where r²SCAN left them after a search in PBEsol, and corrected for its size", "program": "VASP 6.6.1, with our DFT code for the band gap and the permittivities, and pydefect 0.10.1 for the correction", "known_error": "Four deep acceptors' levels were 0.4 to 1.2 eV deeper than measured."}, "notes": ["The remaining notes are on the crystal's structure and ground state.", "In a wide-gap oxide of Ti, V, Nb, Ta, Mo or W, the gap in r²SCAN is typically 0 to 15% below the measured edge of absorption, by our tests."], "caution": "Some of these results are doubtful; see the notes after them.", "values": {"host_band_gap_eV": 5.7, "stable_charges": null, "transition_levels": [{"charges": "+3/+2", "above_valence_band_eV": 2.49, "below_conduction_band_eV": 3.21}, {"charges": "+2/-1", "above_valence_band_eV": null, "below_conduction_band_eV": null}]}, "structure": {"cell": {"a": 7.116, "c": 17.373}, "sites": [["Y", "3a", 0, 0, 0], ["Y", "9d", 0.5, 0, 0.5], ["Ti", "9e", 0.5, 0, 0], ["Ge", "3b", 0, 0, 0.5], ["O", "6c", 0, 0, 0.1255], ["O", "18h", 0.132, 0.868, 0.4435], ["O", "18h", 0.1362, 0.8638, 0.6949]], "relaxed_in": "r²SCAN", "starting_structure": "a guess, made by putting other elements into another crystal's structure, and relaxing or resizing it with learned potentials"}, "ground_state": {"method": "r²SCAN", "program": "our DFT code", "energy_above_hull_meV_per_atom": 6, "magnetic_order": "none"}, "notes_on_the_results": {"notes": ["Charges from +3 to −1 were calculated, in a supercell of 88 atoms whose images lie 10.1 Å apart. There, at one mean-value k-point, away from Γ, VASP relaxed 18 defect structures with PBEsol, and then, with r²SCAN, the best at each charge that the defect held. A relaxation stops, often at its first step in the second functional, once it is predicted to gain under 4 meV more in the first or 8 meV in the second, and that gain is counted. One that runs out of steps may have up to 50 meV left. The size correction (after Kumagai and Oba) uses a static permittivity of 42 to 103 by axis. Of three sites it is on the one that is lowest at a charge of −1, by 0.07 and 0.50 eV in PBEsol. Its other charges were started only there, and on another site its levels may differ.", "VASP then ran DD-RSH-CAM on five of the defect's structures and on the perfect cell, with the atoms held. Those are the states that were stable in r²SCAN or might become so, and the hybrid hasn't tested any other charge. The valence-band top is the perfect cell's highest level, moved by r²SCAN's step from its k-point to the true top, and the gap of 5.7 eV is DD-RSH-CAM's by our DFT code. DD-RSH-CAM's share of exact exchange falls from 100% at short range to 20% at long range, which is the inverse of the crystal's electronic permittivity, and is half way between at 0.3 Å. Where a band edge is made of d levels whose shell isn't full, DD-RSH-CAM's gap can be far too wide: by 1 to 3 eV in the monoxides from MnO to NiO (Liu et al., 2020, J. Phys.: Condens. Matter 32, 015502). In our tests it is 0.7 eV too wide in TiO₂, whose shell is empty, and in LiCoO₂, whose cobalt has no moment, it is 6.5 eV where HSE06 gives 4.2.", "The study in r²SCAN has these doubts. The closed shell at a charge of +1 came out unstable beside a stable open one, from whose structure it wasn't started. So a lower form or spin of it may have been missed, and its energy and levels aren't settled. The hybrid ran only on its structures, so a level beside a charge of +1 isn't settled here either.", "As the Fermi level rises through the gap, the defect's charge seems to go from +3 to +2, then −1. (+3/+2) lies 2.49 eV above the valence-band top and 3.21 eV below the conduction-band bottom. (+2/−1) isn't settled, and came out 2.72 eV above the valence-band top and 2.98 eV below the conduction-band bottom. It takes more than one electron at once (negative U), and there the charge +1 lies 0.34 eV higher and 0 lies 0.48 eV higher.", "Counting from the valence-band top, the study from r²SCAN's energies, in HSE06's gap of 4.5 eV, has (+3/+2) at 1.61 eV; (+2/−1) at 1.88 eV. That puts (+3/+2) 2.88 eV and (+2/−1) 2.61 eV below HSE06's conduction-band bottom. Not all of that study's levels are settled.", "At a charge of −1, it has 2 Ti at 1.87 Å and 2 Y at 2.42 Å, where O had 2 Ti at 1.96 Å and 2 Y at 2.43 to 2.48 Å. At a charge of +2, with one unpaired electron and 61% of the atoms' spin on one N, it has 1 O at 1.35 Å and 2 Ti at 1.99 to 2.09 Å, where O had 2 Ti at 1.96 Å and 2 Y at 2.43 to 2.48 Å (of which 2 Y are now 3.14 to 3.62 Å away), and lies 1.0 Å off the site, and one O atom has moved 0.7 Å towards the defect's site. At a charge of +3, it has 2 O at 1.45 Å, 1 Ti at 1.97 Å and 1 Y at 2.39 Å, where O had 2 Ti at 1.96 Å and 2 Y at 2.43 to 2.48 Å (of which 1 Y is now 3.08 Å away and 1 Ti is now 3.32 Å away), and lies 1.3 Å off the site, and one O atom has moved 0.9 Å towards the defect's site.", "At a charge of +3, DD-RSH-CAM leaves a force of 1.3 eV/Å, net of any in the perfect cell, on an atom, so that state might gain up to some tenths of an eV by relaxing.", "No charge more positive than +3 was calculated, though it may reach one, so a level may be missing. Only the nearest neighbours are listed, so longer bonds may be left out."]}, "run_times": {"this_property": ["Our DFT code, r²SCAN DFPT permittivity and Born charges with their ground state (22 atoms, 50 k-points, further k-points of its own for the field's response): 19 s on 16 vCPUs (AMD EPYC).", "Our DFT code, RPA@r²SCAN dielectric matrix at one q-point with its ground state (22 atoms, 4 k-points, 1,059 empty bands, 150 eV screening cutoff): 28 s on 16 vCPUs (Intel Xeon).", "Our DFT code, DD-RSH-CAM single point (22 atoms, 3×3×3 k-mesh): 41 s on 16 vCPUs (Intel Xeon).", "Our DFT code, DD-RSH-CAM's screened stand-in single point with band energies (22 atoms, 3×3×3 k-mesh, bands at 2 k-points): 32 s on 16 vCPUs (AMD EPYC).", "Our DFT code, r²SCAN single point (22 atoms, 50 k-points): 5 s on 4 vCPUs (AMD EPYC).", "Our DFT code, HSE06 single point with band energies (22 atoms, 3×3×3 k-mesh, bands at 2 k-points): 47 s on 16 vCPUs (AMD EPYC).", "Our DFT code, r²SCAN single point with band energies (22 atoms, 4×4×4 k-mesh, bands at 4 k-points): 7 s on 4 vCPUs (AMD EPYC).", "Our DFT code, r²SCAN DFPT Γ-point phonons, permittivity and Born charges with their ground state (22 atoms, 50 k-points, further k-points of its own for the field's response): 40 s on 16 vCPUs (AMD EPYC).", "pydefect, finite-size charge corrections, 23 runs: 2 to 4 s each on 4 vCPUs, summing to 53 s.", "Its runs, timed or not, include those on the perfect crystal, and the semilocal search for the defect's structures."]}}